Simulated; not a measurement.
{"series": "Scattering at the faces of TiSi2 (C49), flat and bare", "what_changes": "the face", "about": "These values are gathered from the members' own records, and the series may have further members that aren't given here. A pair of members is compared in the methods that have both. The methods disagree on it if two put it in opposite orders, each by more than any stated margin, and it's otherwise too close to tell if one is within that margin. Signs are counted likewise. A percentage is null where the mean size is within the margin. Agreement between methods doesn't show that they're right.", "quantities": [{"quantity": "drift_lost", "methods_and_checks": ["Plane-wave PAW DFT in the DFT code gave the probabilities with which the face reflects each Bloch state at the Fermi level of a half-infinite crystal into each other one. Boltzmann's equation then gave what that costs a current along the face, with the crystal's own band velocities and one mean free path for all states. Nothing is fitted. Each face is flat, and was relaxed in r²SCAN in its smallest repeat. All methods share those structures. Faces and their endings were chosen by their geometry, and not by their energies. drift_lost is 0 for a face that keeps every electron's velocity along it, and 1 for a diffuse one, and it passes 1 where electrons are turned back. One minus it is the specularity that gives a thick film the same resistivity under Fuchs' boundary condition on this crystal's own Fermi surface. That isn't the one that the free-electron formula would fit, nor the share that keeps its wavevector. The added resistivity times the thickness is for one such face on a film that is much thicker than the mean free path, and doesn't depend on that path. Both are means over the current's directions in the face, unless one is named. A point defect's cross-section is the rise in drift_lost over the flat bare face's, times the area for each defect. The atoms are frozen. Left out are roughness on scales beyond the cell, any conduction by surface states or by a covering layer itself, collisions while an electron lingers at the face, and a thin film's own quantised bands. This method missed its lab check. The main method differed from 14 measured rises in resistivity of thin single-crystal films, of 6 elemental metals, by a factor of 1.8 on average (all too low), with a guessed roughness or cover and the other face diffuse. In the one magnet it was over fourfold too low. It differed from 12 measured effects of covering or roughening a face by a factor of 2.0 on average, and on differences between one metal's covers did hardly better than predicting none. Nearly all of those measurements are from one laboratory. No compound has a firm check. Earlier calculations of scattering at faces missed too. For adsorbates in eight small cells, a cutoff of 570 eV, a thicker slab and a denser self-consistent mesh each moved drift_lost by at most 1.5%, four times the summed k-points by at most 3% (but one bare face's by 7%), and a deeper and finer relaxation by at most 6%. Cells 1.5 times as wide moved it by at most 3% for four rough faces and by +13% for an oxidised one, and raised four lone adsorbates' cross-sections by 0 to 23%. A smearing of 0.2 eV can itself change a face's reflections. Quantum wave packets, in tight-binding models fitted to DFT, were run on wide unrelaxed films 4 to 10 nm thick, with a lifetime of 15 fs. Their rise over the bulk's resistivity was the following multiple of this model's for the same finite film: 1.07 to 1.4 for rough Cu(111) and Cu(100), 1.4 to 1.6 for rough Rh(111), 1.6 to 2.4 for rough Mo(100), 0.8 to 0.9 for flat Cu(111), 1.2 to 1.3 for flat Rh(111), and 1.6 to 1.9 for flat Mo(100). On flat Cu(100) they gave a rise of 2 to 4%, where this model gives under 0.5%."], "members": [{"member": "C49-TiSi2(010), ending in Si that lies 1.99 Å above the next layer, of Ti", "note": "Its values are averaged over the thermal window at 300 K, and aren't the Fermi level's alone. With one lifetime in place of one path, its drift_lost in r²SCAN is 0.07.", "r²SCAN": 0.075, "PBEsol": 0.08, "LAK": 0.066}, {"member": "C49-TiSi2(001)", "r²SCAN": 0.233, "PBEsol": 0.224, "LAK": 0.242}, {"member": "C49-TiSi2(110), ending in Si that lies 0.40 Å above the next layer, of Si", "r²SCAN": 0.88, "PBEsol": 0.823, "LAK": 0.892}, {"member": "C49-TiSi2(110), ending in Si that lies 0.50 Å above the next layer, of Ti", "note": "Its own record has a doubt.", "r²SCAN": 0.902, "PBEsol": 0.851, "LAK": 0.915}], "agreement": {"margin": 0.02, "all methods": {"on_each_member's_sign": {"agree": 4, "disagree": 0}, "on_each_pair's_order": {"agree": 6, "disagree": 0}}, "PBEsol against r²SCAN": {"on_each_member's_sign": {"agree": 4, "disagree": 0}, "on_each_pair's_order": {"agree": 6, "disagree": 0}, "mean_difference": -0.028, "mean_absolute_difference_as_percent_of_the_mean_size": 5.8, "mean_absolute_difference_in_changes_between_members_as_percent_of_their_mean_size": 7.3}, "LAK against r²SCAN": {"on_each_member's_sign": {"agree": 4, "disagree": 0}, "on_each_pair's_order": {"agree": 6, "disagree": 0}, "mean_difference": 0.00625, "mean_absolute_difference_as_percent_of_the_mean_size": 2.1, "mean_absolute_difference_in_changes_between_members_as_percent_of_their_mean_size": 2.2}}}, {"quantity": "one face's added resistivity times the film's thickness, in µΩ cm nm", "methods_and_checks": ["Plane-wave PAW DFT in the DFT code gave the probabilities with which the face reflects each Bloch state at the Fermi level of a half-infinite crystal into each other one. Boltzmann's equation then gave what that costs a current along the face, with the crystal's own band velocities and one mean free path for all states. Nothing is fitted. Each face is flat, and was relaxed in r²SCAN in its smallest repeat. All methods share those structures. Faces and their endings were chosen by their geometry, and not by their energies. drift_lost is 0 for a face that keeps every electron's velocity along it, and 1 for a diffuse one, and it passes 1 where electrons are turned back. One minus it is the specularity that gives a thick film the same resistivity under Fuchs' boundary condition on this crystal's own Fermi surface. That isn't the one that the free-electron formula would fit, nor the share that keeps its wavevector. The added resistivity times the thickness is for one such face on a film that is much thicker than the mean free path, and doesn't depend on that path. Both are means over the current's directions in the face, unless one is named. A point defect's cross-section is the rise in drift_lost over the flat bare face's, times the area for each defect. The atoms are frozen. Left out are roughness on scales beyond the cell, any conduction by surface states or by a covering layer itself, collisions while an electron lingers at the face, and a thin film's own quantised bands. This method missed its lab check. The main method differed from 14 measured rises in resistivity of thin single-crystal films, of 6 elemental metals, by a factor of 1.8 on average (all too low), with a guessed roughness or cover and the other face diffuse. In the one magnet it was over fourfold too low. It differed from 12 measured effects of covering or roughening a face by a factor of 2.0 on average, and on differences between one metal's covers did hardly better than predicting none. Nearly all of those measurements are from one laboratory. No compound has a firm check. Earlier calculations of scattering at faces missed too. For adsorbates in eight small cells, a cutoff of 570 eV, a thicker slab and a denser self-consistent mesh each moved drift_lost by at most 1.5%, four times the summed k-points by at most 3% (but one bare face's by 7%), and a deeper and finer relaxation by at most 6%. Cells 1.5 times as wide moved it by at most 3% for four rough faces and by +13% for an oxidised one, and raised four lone adsorbates' cross-sections by 0 to 23%. A smearing of 0.2 eV can itself change a face's reflections. Quantum wave packets, in tight-binding models fitted to DFT, were run on wide unrelaxed films 4 to 10 nm thick, with a lifetime of 15 fs. Their rise over the bulk's resistivity was the following multiple of this model's for the same finite film: 1.07 to 1.4 for rough Cu(111) and Cu(100), 1.4 to 1.6 for rough Rh(111), 1.6 to 2.4 for rough Mo(100), 0.8 to 0.9 for flat Cu(111), 1.2 to 1.3 for flat Rh(111), and 1.6 to 1.9 for flat Mo(100). On flat Cu(100) they gave a rise of 2 to 4%, where this model gives under 0.5%."], "members": [{"member": "C49-TiSi2(010), ending in Si that lies 1.99 Å above the next layer, of Ti", "note": "Its values are averaged over the thermal window at 300 K, and aren't the Fermi level's alone. With one lifetime in place of one path, its drift_lost in r²SCAN is 0.07.", "r²SCAN": 1.75, "PBEsol": 1.91, "LAK": 1.52}, {"member": "C49-TiSi2(001)", "r²SCAN": 14.91, "PBEsol": 13.57, "LAK": 16.07}, {"member": "C49-TiSi2(110), ending in Si that lies 0.40 Å above the next layer, of Si", "r²SCAN": 49.82, "PBEsol": 44.8, "LAK": 51.51}, {"member": "C49-TiSi2(110), ending in Si that lies 0.50 Å above the next layer, of Ti", "note": "Its own record has a doubt.", "r²SCAN": 51.07, "PBEsol": 46.36, "LAK": 52.79}], "agreement": {"margin": 0.3, "all methods": {"on_each_member's_sign": {"agree": 4, "disagree": 0}, "on_each_pair's_order": {"agree": 6, "disagree": 0}}, "PBEsol against r²SCAN": {"on_each_member's_sign": {"agree": 4, "disagree": 0}, "on_each_pair's_order": {"agree": 6, "disagree": 0}, "mean_difference": -2.73, "mean_absolute_difference_as_percent_of_the_mean_size": 9.6, "mean_absolute_difference_in_changes_between_members_as_percent_of_their_mean_size": 10.3}, "LAK against r²SCAN": {"on_each_member's_sign": {"agree": 4, "disagree": 0}, "on_each_pair's_order": {"agree": 6, "disagree": 0}, "mean_difference": 1.08, "mean_absolute_difference_as_percent_of_the_mean_size": 4.1, "mean_absolute_difference_in_changes_between_members_as_percent_of_their_mean_size": 3.5}}}]}